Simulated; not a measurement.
{"formula": "Gd2Cu2O2TeSe", "space_group": "P4mm", "property": "effective masses", "method": {"name": "r²SCAN without spin–orbit coupling or phonons, as the bare bands' conductivity masses, averaged over each edge's carriers at 300 K", "program": "Our DFT code and BoltzTraP2 26.3.1", "known_error": "We have no test on magnets, whose masses depend strongly on the functional."}, "notes": ["A carrier's mass is the harmonic mean over directions.", "The distance to the next band is the least at one k-point, among the states within 0.1 eV of the edge.", "A density-of-states mass is that of one band with both spins which would hold as many carriers.", "Spin–orbit coupling on its heavy atoms can change the masses markedly.", "The moments are held in their order, which a real crystal may have lost at 300 K. Another order, even of nearly the same energy, can halve or double a heavy mass.", "The remaining notes are on the crystal's structure and ground state.", "The gap in r²SCAN is typically 20 to 30% too narrow, by our tests.", "With spin–orbit coupling a gap in r²SCAN is usually too narrow, so it needn't be nearer the real one than the gap without.", "r²SCAN can choose the wrong magnetic order, or give one to a crystal that really has none."], "caution": "The crystal's structure or ground state is in some doubt; see the notes after the results.", "values": {"electron_mass_mₑ": 0.38, "electron_masses_by_direction_mₑ": {"in the ab plane": 0.33, "along c": 0.6}, "electron_density_of_states_mass_mₑ": 0.24, "effective_density_of_conduction_states_at_300_K_per_cm3": 2.9e+18, "conduction_bottom_at": "Γ", "distance_to_the_next_conduction_band_of_its_spin_eV": 0.26, "distance_to_the_conduction_bottom_of_the_other_spin_eV": 0.21, "hole_mass_mₑ": 0.61, "hole_masses_by_direction_mₑ": {"in the ab plane": 0.44, "along c": 2.7}, "hole_density_of_states_mass_mₑ": 2.3, "effective_density_of_valence_states_at_300_K_per_cm3": 8.6e+19, "valence_top_at": "Γ", "distance_to_the_next_valence_band_of_its_spin_eV": 0.0, "distance_to_the_valence_top_of_the_other_spin_eV": 0.01}, "structure": {"cell": {"a": 3.966, "c": 9.062}, "sites": [["Gd", "1a", 0, 0, 0], ["Gd", "1b", 0.5, 0.5, 0.2498], ["Cu", "2c", 0.5, 0, 0.6534], ["O", "2c", 0.5, 0, 0.1254], ["Te", "1a", 0, 0, 0.4578], ["Se", "1b", 0.5, 0.5, 0.8194]], "relaxed_in": "r²SCAN", "starting_structure": "a calculated one from the Open Quantum Materials Database"}, "ground_state": {"method": "r²SCAN", "program": "our DFT code", "energy_above_hull_meV_per_atom": 49, "magnetic_order": "ferrimagnetic", "kind_of_order_is_decided_in_this_method": false}, "repeats": [{"of": "a calculation of effective masses", "report": ["Carrier masses, on the structure that our DFT code relaxed, by BoltzTraP2 on VASP's bands in r²SCAN without spin–orbit coupling, whose gap is 1.45 eV. They are averaged over the carriers in all of a band edge's valleys at 300 K, with one relaxation time.", "Electrons, whose edge lies at Γ: 0.60 mₑ in the ab plane and 1.21 along c, with a harmonic mean of 0.72. Their density-of-states mass, that of one band with both spins which would hold as many carriers as all their valleys do, is 0.39 mₑ. At the edge's own wavevector, the next band of its spin lies 0.24 eV higher. Among the states within 0.1 eV of the edge, that vertical distance falls to about 0.12 eV. The other spin's edge lies about 0.09 eV higher.", "Holes, whose edge lies at Γ: 0.43 mₑ in the ab plane and 2.68 along c, with a harmonic mean of 0.60. Their density-of-states mass, that of one band with both spins which would hold as many carriers as all their valleys do, is 2.26 mₑ. Two bands of one spin meet at the edge, to within 5 meV. The other spin's edge lies about 0.01 eV lower.", "Each run chooses its own uniform k-mesh, which here has 384 points, so part of any difference from another run may be the mesh's."], "run_times": {"this_calculation": ["BoltzTraP2, band interpolation and Boltzmann transport (8 atoms, 15 bands, 661 irreducible k-points): 28 s on 4 vCPUs (Intel Xeon)."]}}], "notes_on_the_results": {"notes": ["Two bands of one spin meet at the valence top, to within 5 meV.", "The remaining notes are on the crystal's structure and ground state.", "The magnetic order is undecided, since the lowest states are too close to rank with confidence. Its opposed Gd moments are equal, as in an antiferromagnet, and it counts as ferrimagnetic only because no symmetry relates their sites."]}, "run_times": {"this_property": ["Our DFT code, r²SCAN single point with band energies, 2 runs (8 atoms, 256 k-points, spin-polarised): 33 s (bands at 1 k-point) and 48 s (bands at 50 k-points) on 4 vCPUs (Intel Xeon).", "Our DFT code, r²SCAN single point with band energies, 5 runs (8 atoms, 256 k-points, spin-polarised): from 14 s (bands at 245 k-points) to 43 s (bands at 320 k-points) on 16 vCPUs, summing to 2.0 min.", "BoltzTraP2, band interpolation and Boltzmann transport (8 atoms, 9 bands, 663 irreducible k-points): 25 s on 4 vCPUs (Intel Xeon).", "Together these used 39 vCPU-minutes."]}}